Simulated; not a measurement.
{"formula": "C20H18N2O8", "space_group": "P-1", "property": "orbital make-up of the electronic states", "method": {"name": "r²SCAN+rVV10, with Löwdin's projections of the states", "program": "our DFT code", "known_error": "In our tests on 61 crystals, our DFT code and VASP agreed within 0.05 eV on a centre and 1 point on a share nine times in ten, but another choice of orbitals often changes a share by 10 to 60% of itself, and typically moves a centre by 0.1 eV, or by 0.3 for an early metal's d and 0.7 for a metal's p."}, "notes": ["Our DFT code projects the states on free atoms' orbitals, made orthogonal by Löwdin's method, and our own script averages over energy, so counts and shares are approximate.", "A shell's centre is the mean energy of the middle 80% of its filled states, over all its element's atoms, and its marks are the means around their 10% and 90% points. Its count includes its share of the bonds, so a formally empty shell has one too.", "Energies are from the valence-band top, and states are counted down to −12 eV. A shell may have gaps between its marks, so its centre is a mean and needn't be a level. Weight in a distant band can pull a mark far out, and the centre too.", "The shares of the highest filled and the lowest empty state are means over any states that are degenerate with them. Those within 0.3 eV can differ, since a flatter band nearby can outweigh that state.", "The rest of the states lies in shells that aren't named, such as most elements' outer s, or in no orbital, as between the atoms.", "The remaining notes are on the crystal's structure and ground state.", "In a crystal of molecules, the gap in r²SCAN+rVV10 was typically 35 to 45% narrower than by G₀W₀ in our tests."], "caution": "Some of these results are doubtful; see the notes after them.", "structure": {"cell": {"a": 5.629, "b": 8.64, "c": 10.694, "alpha": 112.32, "beta": 99.69, "gamma": 106.66}, "sites": [["C", "2i", 0.0231, 0.2286, 0.2615], ["C", "2i", 0.0373, 0.3618, 0.1006], ["C", "2i", 0.0413, 0.5225, 0.9515], ["C", "2i", 0.0487, 0.6621, 0.79], ["C", "2i", 0.1979, 0.2726, 0.0474], ["C", "2i", 0.2625, 0.1647, 0.1023], ["C", "2i", 0.3373, 0.7065, 0.4803], ["C", "2i", 0.4101, 0.2192, 0.6829], ["C", "2i", 0.4555, 0.8733, 0.2548], ["C", "2i", 0.4608, 0.2894, 0.5934], ["H", "2i", 0.0376, 0.7932, 0.6539], ["H", "2i", 0.1764, 0.4702, 0.9057], ["H", "2i", 0.1693, 0.5951, 0.7426], ["H", "2i", 0.2191, 0.0566, 0.2433], ["H", "2i", 0.2086, 0.8415, 0.3948], ["H", "2i", 0.2692, 0.2801, 0.9613], ["H", "2i", 0.2436, 0.2297, 0.7191], ["H", "2i", 0.3811, 0.0894, 0.0651], ["H", "2i", 0.3373, 0.3554, 0.5662], ["O", "2i", 0.1682, 0.7802, 0.46], ["O", "2i", 0.2711, 0.9127, 0.2989], ["O", "2i", 0.3322, 0.636, 0.5601], ["O", "2i", 0.4706, 0.0917, 0.8377], ["N", "2i", 0.1734, 0.1446, 0.2062]], "relaxed_in": "r²SCAN+rVV10", "starting_structure": "a measured one from the Crystallography Open Database"}, "values": {"filled_shells": {"C 2p": {"electrons_per_atom": 2.6, "centre_eV": -4.83, "lower_mark_eV": -9.4, "upper_mark_eV": -1.0}, "H 1s": {"electrons_per_atom": 0.6, "centre_eV": -5.94, "lower_mark_eV": -9.8, "upper_mark_eV": -3.2}, "O 2p": {"electrons_per_atom": 4.7, "centre_eV": -2.79, "lower_mark_eV": -7.4, "upper_mark_eV": -0.2}, "N 2p": {"electrons_per_atom": 3.4, "centre_eV": -6.33, "lower_mark_eV": -10.7, "upper_mark_eV": -2.1}}, "shares_within_0.3_eV_of_the_valence_band_top_percent": {"O 2p": 87, "C 2p": 8, "H 1s": 1, "N 2p": 1, "the rest": 3}, "shares_within_0.3_eV_of_the_conduction_band_bottom_percent": {"C 2p": 79, "N 2p": 17, "O 2p": 2, "the rest": 2}, "shares_of_the_highest_filled_state_percent": {"O 2p": 88, "C 2p": 8, "N 2p": 1, "the rest": 3}, "shares_of_the_lowest_empty_state_percent": {"C 2p": 81, "N 2p": 15, "O 2p": 1, "the rest": 3}}, "ground_state": {"method": "r²SCAN+rVV10", "program": "our DFT code", "energy_above_hull_meV_per_atom": 225, "magnetic_order": "none"}, "notes_on_the_results": {"notes": ["What a shell has below the lowest energy that is counted, as in the 2s bands of N, O and F, is left out, so its count can be short. That limit may run through a band here, so the marks and centres of N 2p may depend on it.", "The remaining notes are on the crystal's structure and ground state.", "Its volume ends 5% smaller than in the measured structure from which it began. The calculation leaves out thermal and zero-point expansion."]}, "run_times": {"this_property": ["Our DFT code, r²SCAN+rVV10 single point with density of states (48 atoms, 60 k-points, 462-point k-mesh for the density of states): 2.3 min on 16 vCPUs (Intel Xeon)."]}}